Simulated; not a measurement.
{"property": "how strain changes a hop's barrier", "host": "θ-Al2O3", "formula": "Al2O3", "defect": "C on a site of O paired with a vacancy of O", "symbol": "C_O–v_O", "method": "Plane-wave PAW DFT, in a supercell of 190 sites with one k-point away from Γ, Gaussian smearing of 0.01 eV and no symmetry, at 0 K and without vibrations, dispersion or spin–orbit coupling. The starts are the lowest form and the highest saddle of the lowest path for long-range travel that a search with elastic bands had found in r²SCAN, without strain and with an older build. That path keeps the vacancy within 4.3 Å of the guest. r²SCAN relaxed the atoms to 0.005 eV/Å without strain, and to 0.01 at each strain of the series. The saddle, to twice those forces, came from a minimum-mode search that tested its curvature and order once but not its ends, and was mostly followed by relaxations across that mode and our own Newton steps along it. HSE06, PBEsol and DD-r²SCAN each moved the atoms again, without strain. Each method has its own lattice and elastic constants, and its cutoff's middle is 570 eV in r²SCAN, 510 eV in HSE06, 510 eV in PBEsol and 570 eV in DD-r²SCAN. DD-r²SCAN is a dielectric-dependent global hybrid on r²SCAN, whose 33.2% of exact exchange is the inverse of r²SCAN's optical permittivity. Each relaxed cell was searched for lower electronic states. A strained one starts from the unstrained structure and magnetic order, so another form may come lower under strain. Dipoles come from the stress less the perfect supercell's, averaged over the defect's own symmetry. Charged formation energies have Kumagai and Oba's correction, with r²SCAN's static permittivity and its slope in the strain. Their dipoles take the band edge's own slope, in place of the program's estimated offset. A barrier is a plain difference of energies.", "known_error": "This kind missed its check against measurements. The main methods missed five measured migration volumes, all small, by 93% of their mean size on average. Only one was in a host with a gap, germanium, where r²SCAN has the right sign but over twice the size. No saddle's anisotropy was checked. A migration volume can depend on the supercell's size, mostly in oxides and Ge. In r²SCAN a larger supercell changed 13 of 77 migration volumes by over 10% and 0.5 Å³, with a median of 19% among those. Ten of them were among the 32 in oxides, and two among the five in Ge.", "definitions": "Strain and stress are positive in tension. The conventional cell's a lies along x and its b in the plane of x and y, and tensors are listed as xx, yy, zz, yz, xz and xy. The elastic dipole is minus the formation energy's slope in the strain, with the atoms' chemical potentials fixed. The relaxation volume is that energy's slope in the pressure, where 1 Å³ is 6.24 meV/GPa. It's the crystal's change of volume at a fixed number of sites. An atom's listed neighbours are only its nearest, and may leave out bonds that are over about a tenth longer. So these volumes and the series leave out the new site that a vacancy's atom may take elsewhere, which its formation volume and enthalpy would include. A charged defect's values depend on where its electrons go, and have the Fermi level tied to the valence band's top unless they name the conduction band. Where a strain splits either edge, dipoles and slopes take its mean. The barrier is the saddle's energy over the lowest form's, which needn't lie beside it, and leaves out the defect's formation. The migration dipole is the saddle's less the mean over the lowest form's orientations, and a positive migration volume means that pressure raises the barrier. Under biaxial strain the crystal is a film on the named plane with a free face, and under uniaxial stress a bar along the named direction with free sides, both by linear elasticity.", "notes": ["Another saddle on the path lay within 0.15 eV of this one, and could become the highest under strain.", "This charge needn't be the stable one at a given Fermi level.", "The series changes the barrier by more than the margin at which the search met another form and another path's top. No such rival was strained, so at the larger strains this needn't be the barrier to travel.", "Without strain, one such path runs only along one line, or any equivalent one, and the search found none as low that spreads further.", "PBEsol has no value for the saddle, since its spin was shared out differently.", "In r²SCAN the search for lower electronic states lowered the saddle by 0.19 eV, and the values are for that lower state."], "host_crystal": {"space_group": "C2/m", "a_b_c_Å": {"r²SCAN": [11.809, 2.91, 5.621], "HSE06": [11.802, 2.908, 5.615], "PBEsol": [11.814, 2.919, 5.635], "DD-r²SCAN": [11.706, 2.886, 5.578]}, "β_in_r²SCAN_degrees": 104.1, "volume_per_atom_Å3": {"r²SCAN": 9.37, "HSE06": 9.35, "PBEsol": 9.42, "DD-r²SCAN": 9.14}, "bulk_modulus_GPa": {"r²SCAN": 203, "HSE06": 203, "PBEsol": 190, "DD-r²SCAN": 219}, "elastic_constants_in_r²SCAN_GPa": {"C11": 298, "C12": 123, "C13": 147, "C15": -30, "C22": 428, "C23": 71, "C25": 16, "C33": 444, "C35": 17, "C44": 83, "C46": 23, "C55": 113, "C66": 133}, "band_gap_eV": {"r²SCAN": 5.57, "HSE06": 6.6, "PBEsol": 4.55, "DD-r²SCAN": 8.9}, "gap_under_pressure_meV_per_GPa": {"r²SCAN": 44.9, "HSE06": 45.4, "PBEsol": 44.9, "DD-r²SCAN": 45.2}}, "lowest_form": {"charge": -2, "net_spin_μB": 0, "structure_in_r²SCAN": {"point_group_within_0.1_Å": "1", "in_words": "One C has 4 Al at 1.82 to 1.93 Å, and lies on a site of O, which in the perfect crystal has 4 neighbours at a mean 1.93 Å. A site of O, which in the perfect crystal has 3 neighbours at a mean 1.79 Å, is empty, with 2 Al at 1.53 to 1.60 Å and 1 Al at 2.04 Å from its middle.", "nearest_atoms_Å": ["C 0.81 0.70 0.82", "Al -1.62 0.58 -1.03", "Al -1.72 -1.99 -1.09", "Al -0.48 0.74 2.10", "Al 1.19 -0.63 -0.47", "Al 2.58 0.76 1.57", "Al 1.01 2.13 -0.47"]}, "elastic_dipole_eV": {"r²SCAN": [14.1, 7.7, 10.2, -0.8, -2.8, -0.8], "HSE06": [14.2, 7.7, 10.3, -0.8, -3.0, -0.8], "PBEsol": [13.0, 7.1, 8.3, -0.7, -2.9, -0.7], "DD-r²SCAN": [14.4, 7.9, 11.0, -0.8, -3.2, -0.9]}, "relaxation_volume_Å3": {"r²SCAN": 8.7, "HSE06": 8.7, "PBEsol": 8.4, "DD-r²SCAN": 8.3}, "relaxation_volume_with_the_Fermi_level_at_the_conduction_band_Å3": {"r²SCAN": -5.7, "HSE06": -5.8, "PBEsol": -6.0, "DD-r²SCAN": -6.1}}, "saddle": {"charge": -2, "net_spin_μB": 0, "structure_in_r²SCAN": {"point_group_within_0.1_Å": "1", "in_words": "One C has 3 Al at 1.91 to 2.00 Å, and lies 0.66 Å from a site of O, which in the perfect crystal has 3 neighbours at a mean 1.83 Å. One O lies between the sites, with 2 Al at 1.76 to 1.79 Å. A site of O, which in the perfect crystal has 3 neighbours at a mean 1.79 Å, is empty, with 2 Al at 1.64 to 1.71 Å and 1 Al at 2.11 Å from its middle. A site of O, which in the perfect crystal has 3 neighbours at a mean 1.83 Å, is empty, with 1 Al at 1.54 Å and 2 Al at 2.01 to 2.02 Å from its middle. The host's other largest moves are Al by 0.35 Å. The largest moments, in μB, are -0.28 on Al, 0.24 on Al, -0.16 on Al and 0.12 on Al.", "nearest_atoms_Å": ["O -0.66 -0.48 0.04", "C 1.38 1.62 -0.29", "Al 0.29 -1.17 -1.75", "Al -2.28 -1.22 0.23", "Al -2.42 1.52 0.20", "Al 0.63 0.32 0.93", "Al 0.46 1.63 -1.96", "Al 0.50 3.04 0.82", "Al 0.35 -2.82 0.98", "Al 3.23 2.92 0.15"]}, "Bader_charges_and_volumes_in_r²SCAN": "C -2.99 e and 19.5 Å³; O -1.83 e and 14.2 Å³", "elastic_dipole_eV": {"r²SCAN": [-0.6, 5.0, 22.4, -3.4, -6.5, -0.3], "HSE06": [-1.4, 4.7, 22.4, -3.3, -6.8, -0.3], "DD-r²SCAN": [-1.2, 4.3, 23.6, -3.5, -7.3, -0.3]}, "relaxation_volume_Å3": {"r²SCAN": 5.5, "HSE06": 5.1, "DD-r²SCAN": 4.9}, "relaxation_volume_with_the_Fermi_level_at_the_conduction_band_Å3": {"r²SCAN": -8.9, "HSE06": -9.4, "DD-r²SCAN": -9.6}}, "hop": {"largest_moves_between_its_ends": "O by (-2.1, 1.5, 0.8) Å", "barrier_eV": {"r²SCAN": 3.87, "HSE06": 3.96, "DD-r²SCAN": 4.07}, "migration_dipole_eV": {"r²SCAN": [-14.6, -2.6, 12.4, -3.4, -3.8, -0.3], "HSE06": [-15.5, -2.8, 12.2, -3.3, -3.8, -0.3], "DD-r²SCAN": [-15.5, -3.5, 12.8, -3.5, -4.2, -0.3]}, "migration_volume_Å3": {"r²SCAN": -3.1, "HSE06": -3.5, "DD-r²SCAN": -3.3}, "slopes_of_the_barrier": {"meV_per_%_of_biaxial_strain": {"(0 0 1)": {"r²SCAN": 242, "HSE06": 252, "DD-r²SCAN": 264}}, "meV_per_%_of_strain_under_uniaxial_stress": {"[1 0 0]": {"r²SCAN": 191, "HSE06": 198, "DD-r²SCAN": 201}}}, "classical_rates_with_an_assumed_prefactor_of_1e13_per_s": {"at_400_°C": {"log10_of_hops_per_s": {"r²SCAN": -16.0, "HSE06": -16.7, "DD-r²SCAN": -17.4}, "factor_at_1_GPa_of_pressure": {"r²SCAN": 1.4, "HSE06": 1.5, "DD-r²SCAN": 1.4}, "range_of_the_methods_in_decades": 1.5}}}, "agreement_of_the_methods": "Each of the defect's volumes and slopes has 3 to 4 methods. Of the 7 that aren't close to zero, they agree on every sign, and their range is a median 7% of the largest size.", "series_in_r²SCAN": {"hydrostatic_pressure": {"volume_change_%": [-1.5, 0.0, 1.5], "pressure_GPa": [3.14, 0.0, -2.97], "lowest_form": {"mean_distance_from_C_to_its_4_nearest_Al_Å": [1.884, 1.891, 1.899], "mean_distance_from_an_empty_site_of_O_to_its_neighbours_Å": [1.701, 1.724, 1.748]}, "saddle": {"mean_distance_from_C_to_its_3_nearest_Al_Å": [1.946, 1.949, 1.949], "mean_distance_from_an_empty_site_of_O_to_its_neighbours_less_any_that_has_left_its_site_Å": [1.824, 1.84, 1.858]}, "barrier_eV": [3.813, 3.87, 3.927]}, "biaxial_strain_on_(0 0 1)": {"strain_%": [-2.0, -1.0, 0.0, 1.0, 2.0], "stress_GPa": [-8.51, -4.3, 0.0, 4.27, 8.45], "volume_change_per_unit_strain": 1.5, "lowest_form": {"mean_distance_from_C_to_its_4_nearest_Al_Å": [1.88, 1.885, 1.891, 1.898, 1.906], "mean_distance_from_an_empty_site_of_O_to_its_neighbours_Å": [1.673, 1.698, 1.724, 1.752, 1.782]}, "saddle": {"mean_distance_from_C_to_its_3_nearest_Al_Å": [1.953, 1.953, 1.949, 1.936, 1.919], "mean_distance_from_an_empty_site_of_O_to_its_neighbours_less_any_that_has_left_its_site_Å": [1.814, 1.825, 1.84, 1.86, 1.885]}, "barrier_eV": [3.359, 3.619, 3.87, 4.095, 4.261]}, "uniaxial_stress_along_[1 0 0]": {"strain_%": [-1.0, 0.0, 1.0], "stress_GPa": [-2.09, 0.0, 2.14], "volume_change_per_unit_strain": 0.45, "lowest_form": {"mean_distance_from_C_to_its_4_nearest_Al_Å": [1.89, 1.891, 1.893], "mean_distance_from_an_empty_site_of_O_to_its_neighbours_Å": [1.706, 1.724, 1.743]}, "saddle": {"mean_distance_from_C_to_its_3_nearest_Al_Å": [1.951, 1.949, 1.948], "mean_distance_from_an_empty_site_of_O_to_its_neighbours_less_any_that_has_left_its_site_Å": [1.84, 1.84, 1.839]}, "barrier_eV": [3.683, 3.87, 4.064]}}, "run_times": ["r²SCAN relaxation and search for lower states of the perfect supercell, in the DFT code (190 atoms): 121 s on 8 vCPUs (AMD EPYC).", "r²SCAN relaxation and search for lower states, in the DFT code (189 atoms): 180 s on 8 vCPUs (AMD EPYC 9755).", "r²SCAN relaxations and searches for lower states under strain of the perfect supercell, in the DFT code, 3 runs (190 atoms): 175 to 450 s each on 8 vCPUs (AMD EPYC).", "r²SCAN relaxations and searches for lower states under strain, in the DFT code (189 atoms): 1,350 s on 8 vCPUs (AMD EPYC 9755).", "r²SCAN saddle search and search for lower states, in the DFT code (189 atoms): 2,698 s on 8 vCPUs (AMD EPYC 9755).", "r²SCAN saddle searches and searches for lower states under strain, in the DFT code (189 atoms): 2,771 s on 8 vCPUs (AMD EPYC 9755).", "HSE06 relaxation and search for lower states of the perfect supercell, in the DFT code (190 atoms): 25 s on one H200.", "HSE06 relaxation and search for lower states, in the DFT code (189 atoms): 25 s on one H100.", "HSE06 saddle search and search for lower states, in the DFT code (189 atoms): 61 s on one H100.", "PBEsol relaxation and search for lower states of the perfect supercell, in the DFT code (190 atoms): 55 s on 8 vCPUs (AMD EPYC).", "PBEsol relaxation and search for lower states, in the DFT code (189 atoms): 103 s on 8 vCPUs (AMD EPYC 9755).", "PBEsol saddle search and search for lower states, in the DFT code (189 atoms): 1,720 s on 8 vCPUs (AMD EPYC 9755).", "DD-r²SCAN relaxation and search for lower states of the perfect supercell, in the DFT code (190 atoms): 34 s on one H200.", "DD-r²SCAN relaxation and search for lower states, in the DFT code (189 atoms): 36 s on one H100.", "DD-r²SCAN saddle search and search for lower states, in the DFT code (189 atoms): 85 s on one H100."]}